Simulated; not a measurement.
{"formula": "C16H10Br12", "space_group": "P-1", "property": "effective masses", "method": {"name": "r²SCAN+rVV10 without spin–orbit coupling or phonons, as the bare bands' conductivity masses, averaged over each edge's carriers at 300 K", "program": "The DFT code and BoltzTraP2 26.3.1"}, "notes": ["A carrier's mass is the harmonic mean over directions.", "The distance to the next band is the least at one k-point, among the states within 0.1 eV of the edge.", "Coordinates of k are in the reciprocal axes of the conventional cell.", "The remaining notes are on the crystal's structure and ground state.", "In a crystal of molecules, the gap in r²SCAN+rVV10 was typically 35 to 45% narrower than by G₀W₀ in our tests."], "structure": {"cell": {"a": 8.197, "b": 8.328, "c": 10.736, "alpha": 71.97, "beta": 70.88, "gamma": 69.23}, "sites": [["C", "2i", 0.0068, 0.4402, 0.0639], ["C", "2i", 0.0203, 0.4712, 0.8421], ["C", "2i", 0.0456, 0.28, 0.9026], ["C", "2i", 0.0612, 0.2572, 0.0468], ["C", "2i", 0.2925, 0, 0.4697], ["C", "2i", 0.3697, 0.7993, 0.5064], ["C", "2i", 0.4367, 0.0646, 0.4722], ["C", "2i", 0.4754, 0.2364, 0.4294], ["H", "2i", 0.0074, 0.8333, 0.8759], ["H", "2i", 0.1527, 0.1901, 0.8446], ["H", "2i", 0.2416, 0.0493, 0.3793], ["H", "2i", 0.2715, 0.7279, 0.5652], ["H", "2i", 0.3635, 0.3506, 0.4515], ["Br", "2i", 0.0042, 0.5704, 0.6638], ["Br", "2i", 0.0752, 0.083, 0.6148], ["Br", "2i", 0.1749, 0.7804, 0.0877], ["Br", "2i", 0.3174, 0.1554, 0.0524], ["Br", "2i", 0.4384, 0.7075, 0.7714], ["Br", "2i", 0.4728, 0.7148, 0.3361]], "relaxed_in": "r²SCAN+rVV10", "starting_structure": "a measured one from the Crystallography Open Database"}, "values": {"electron_mass_mₑ": 3.8, "electron_masses_by_direction_mₑ": {"at 18° from the normal to the ac plane": 2.1, "at 12° from a": 4.1, "at 11° from the normal to the ab plane": 12}, "electron_density_of_states_mass_mₑ": 4.1, "effective_density_of_conduction_states_at_300_K_per_cm3": 2.1e+20, "conduction_bottom_at": "zone-boundary point k = (0, 0.5, 0)", "distance_to_the_next_conduction_band_eV": 0.03, "hole_mass_mₑ": 4.4, "hole_masses_by_direction_mₑ": {"at 14° from the normal to the ac plane": 2.1, "at 21° from [101]": 7.2, "at 14° from [10−1]": 14}, "hole_density_of_states_mass_mₑ": 4.1, "effective_density_of_valence_states_at_300_K_per_cm3": 2.1e+20, "valence_top_at": "zone-boundary point k = (0, 0.5, 0)", "distance_to_the_next_valence_band_eV": 0.56}, "ground_state": {"method": "r²SCAN+rVV10", "program": "dft", "energy_above_hull_meV_per_atom": 183, "magnetic_order": "none"}, "notes_on_the_results": {"on_the_method": {"known_error": "We have no test on crystals of molecules or on bands as narrow as its electrons' and holes', whose masses depend strongly on the functional, and whose real carriers often hop as small polarons."}}, "run_times": {"this_property": ["r²SCAN+rVV10 single point with band energies, 5 runs (38 atoms, 18 k-points): from 12 s (bands at 46 k-points) to 78 s (bands at 320 k-points) on 16 vCPUs, summing to 2.9 min.", "BoltzTraP2, band interpolation and Boltzmann transport (38 atoms, 4 bands, 458 irreducible k-points): 5 s on 4 vCPUs (AMD EPYC).", "Together these used 46 vCPU-minutes."]}}